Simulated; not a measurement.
{"formula": "Sc2Mo3O12", "space_group": "Pbcn", "property": "phonon spectrum", "method": {"name": "harmonic phonons by finite displacements in r²SCAN", "program": "The DFT code for the forces and phonopy 4.13 for the interpolation, with our own scripts for the force constants and sums", "known_error": "In our tests of r²SCAN on insulators without moments, the highest optical frequency at Γ, without any longitudinal shift, was typically 1.3% from the measured one (91 crystals) and the entropy at 298 K 1.2% (62), with nine in ten within about 6 and 4%, but one soft polar mode was 30% too low."}, "notes": ["The force constants are from frozen waves at 8 distinct wavevectors, on a superlattice that is at least 19 Å across.", "The LO–TO splitting is from Born charges and ε∞ found by perturbation theory with r²SCAN.", "The optical frequencies at Γ are without the shift of the longitudinal modes.", "The sums over the modes are given whether or not the crystal survives to each temperature, and leave out anharmonicity and thermal expansion.", "An instability between the calculated wavevectors could be missed, as could a weak one to a uniform strain.", "The Debye temperature is that of a Debye spectrum with the same mean frequency, and can lie far from the usual one, which rests on the sound waves.", "The dispersion's lines are in the reciprocal axes of the conventional cell, and run from Γ up to the wave that doubles the primitive cell. A point with * is interpolated, which is least sure for the lowest branches, and can make a real mode imaginary. At ζ = 0 the longitudinal modes have their shift for that direction. Only the lowest and the highest modes are listed, and … stands for the rest.", "Wavevectors q are in the reciprocal axes of the conventional cell.", "The remaining notes are on the crystal's structure and ground state.", "In a wide-gap oxide of Ti, V, Nb, Ta, Mo or W, the gap in r²SCAN is typically 0 to 15% below the measured edge of absorption, by our tests."], "caution": "Some of these results are doubtful; see the notes after them.", "values": {"has_imaginary_modes": null, "highest_frequency_cm-1": 1008, "optical_frequencies_at_gamma_cm-1": [26, 42, 49, 51, 54, 56, 57, 61, 62, 62, 65, 66, 71, 71, 75, 77, 81, 84, 84, 86, 88, 88, 93, 94, 94, 96, 97, 102, 104, 105, 105, 108, 110, 110, 112, 114, 116, 118, 124, 128, 131, 135, 136, 138, 142, 148, 150, 155, 156, 160, 161, 161, 169, 172, 172, 172, 175, 187, 191, 199, 201, 205, 209, 209, 209, 213, 216, 218, 220, 240, 243, 245, 247, 248, 248, 257, 258, 258, 262, 266, 266, 269, 271, 273, 273, 275, 278, 279, 280, 280, 282, 284, 285, 287, 289, 293, 293, 299, 299, 301, 302, 303, 303, 311, 311, 314, 315, 316, 316, 320, 323, 323, 324, 324, 326, 326, 327, 330, 331, 332, 333, 335, 336, 336, 338, 340, 343, 346, 346, 348, 354, 356, 358, 359, 361, 362, 362, 364, 364, 367, 372, 375, 379, 381, 385, 386, 387, 396, 398, 399, 405, 411, 418, 814, 815, 816, 817, 817, 818, 819, 820, 822, 823, 823, 824, 825, 826, 828, 828, 830, 830, 831, 831, 832, 832, 835, 836, 836, 837, 837, 837, 841, 958, 965, 971, 974, 976, 977, 981, 981, 981, 982, 983, 990, 998, 999, 1000, 1004, 1005, 1007, 1007], "highest_longitudinal_frequency_at_gamma_cm-1": 1008, "frequencies_at_zone_boundary_cm-1": {"q = (1/2, 1/2, 0)": [18, 18, 23, 23, 51, 51, 53, 53, 61, 61, 63, 63, 64, 64, 65, 65, 74, 74, 84, 84, 84, 84, 87, 87, 92, 92, 100, 100, 104, 104, 109, 109, 112, 112, 116, 116, 116, 116, 122, 122, 135, 135, 138, 138, 143, 143, 145, 145, 147, 147, 157, 157, 163, 163, 165, 165, 167, 167, 170, 170, 173, 173, 183, 183, 191, 191, 195, 195, 198, 198, 199, 199, 251, 251, 254, 254, 256, 256, 262, 262, 265, 265, 268, 268, 272, 272, 276, 276, 277, 277, 277, 277, 281, 281, 284, 284, 295, 295, 298, 298, 301, 301, 304, 304, 305, 305, 305, 305, 316, 316, 318, 318, 323, 323, 324, 324, 326, 326, 329, 329, 333, 333, 338, 338, 339, 339, 341, 341, 342, 342, 349, 349, 353, 353, 354, 354, 364, 364, 366, 366, 373, 373, 373, 373, 377, 377, 383, 383, 389, 389, 392, 392, 408, 408, 410, 410, 816, 816, 817, 817, 819, 819, 822, 822, 823, 823, 824, 824, 825, 825, 828, 828, 830, 830, 830, 830, 832, 832, 833, 833, 838, 838, 838, 838, 967, 967, 974, 974, 975, 975, 976, 976, 980, 980, 984, 984, 1000, 1000, 1001, 1001, 1002, 1002, 1003, 1003], "q = (1/2, 0, 1/2)": [23, 23, 23, 23, 50, 50, 50, 50, 59, 59, 59, 59, 66, 66, 66, 66, 77, 77, 77, 77, 92, 92, 92, 92, 96, 96, 96, 96, 100, 100, 100, 100, 117, 117, 117, 117, 125, 125, 125, 125, 131, 131, 131, 131, 139, 139, 139, 139, 151, 151, 151, 151, 165, 165, 165, 165, 173, 173, 173, 173, 178, 178, 178, 178, 189, 189, 189, 189, 204, 204, 204, 204, 253, 253, 253, 253, 258, 258, 258, 258, 269, 269, 269, 269, 271, 271, 271, 271, 277, 277, 277, 277, 292, 292, 292, 292, 293, 293, 293, 293, 299, 299, 299, 299, 307, 307, 307, 307, 316, 316, 316, 316, 320, 320, 320, 320, 325, 325, 325, 325, 334, 334, 334, 334, 337, 337, 337, 337, 346, 346, 346, 346, 358, 358, 358, 358, 363, 363, 363, 363, 373, 373, 373, 373, 380, 380, 380, 380, 392, 392, 392, 392, 412, 412, 412, 412, 818, 818, 818, 818, 821, 821, 821, 821, 823, 823, 823, 823, 826, 826, 826, 826, 829, 829, 829, 829, 832, 832, 832, 832, 839, 839, 839, 839, 971, 971, 971, 971, 975, 975, 975, 975, 980, 980, 980, 980, 998, 998, 998, 998, 1006, 1006, 1006, 1006], "q = (1/2, 0, 0)": [28, 28, 29, 29, 43, 43, 49, 49, 54, 54, 58, 58, 69, 69, 74, 74, 78, 78, 82, 82, 85, 85, 85, 85, 86, 86, 92, 92, 97, 97, 97, 97, 106, 106, 108, 108, 118, 118, 120, 120, 122, 122, 131, 131, 139, 139, 143, 143, 148, 148, 156, 156, 162, 162, 163, 163, 169, 169, 175, 175, 185, 185, 185, 185, 205, 205, 209, 209, 211, 211, 220, 220, 246, 246, 247, 247, 249, 249, 258, 258, 263, 263, 265, 265, 268, 268, 276, 276, 279, 279, 279, 279, 284, 284, 287, 287, 289, 289, 295, 295, 301, 301, 306, 306, 308, 308, 311, 311, 318, 318, 318, 318, 320, 320, 324, 324, 326, 326, 329, 329, 330, 330, 336, 336, 338, 338, 340, 340, 344, 344, 346, 346, 348, 348, 355, 355, 359, 359, 364, 364, 368, 368, 370, 370, 376, 376, 383, 383, 389, 389, 394, 394, 410, 410, 422, 422, 814, 814, 817, 817, 820, 820, 820, 820, 820, 820, 823, 823, 827, 827, 828, 828, 832, 832, 832, 832, 832, 832, 834, 834, 838, 838, 839, 839, 957, 957, 971, 971, 974, 974, 978, 978, 981, 981, 983, 983, 998, 998, 1002, 1002, 1006, 1006, 1007, 1007], "q = (0, 0, 1/2)": [29, 29, 44, 44, 46, 46, 55, 55, 57, 57, 58, 58, 64, 64, 65, 65, 69, 69, 73, 73, 88, 88, 91, 91, 93, 93, 96, 96, 97, 97, 100, 100, 110, 110, 116, 116, 117, 117, 125, 125, 135, 135, 137, 137, 140, 140, 141, 141, 152, 152, 152, 152, 164, 164, 164, 164, 167, 167, 170, 170, 182, 182, 184, 184, 191, 191, 194, 194, 204, 204, 213, 213, 249, 249, 252, 252, 260, 260, 262, 262, 265, 265, 267, 267, 270, 270, 271, 271, 276, 276, 277, 277, 286, 286, 291, 291, 292, 292, 296, 296, 296, 296, 300, 300, 306, 306, 308, 308, 314, 314, 316, 316, 317, 317, 323, 323, 324, 324, 327, 327, 332, 332, 333, 333, 335, 335, 339, 339, 340, 340, 350, 350, 355, 355, 361, 361, 362, 362, 365, 365, 372, 372, 375, 375, 377, 377, 384, 384, 392, 392, 397, 397, 404, 404, 417, 417, 816, 816, 819, 819, 820, 820, 821, 821, 823, 823, 825, 825, 826, 826, 827, 827, 829, 829, 829, 829, 833, 833, 835, 835, 836, 836, 838, 838, 967, 967, 971, 971, 973, 973, 978, 978, 979, 979, 985, 985, 997, 997, 1000, 1000, 1001, 1001, 1007, 1007], "q = (0, 1/2, 0)": [29, 29, 36, 36, 42, 42, 48, 48, 57, 57, 60, 60, 60, 60, 72, 72, 75, 75, 81, 81, 85, 85, 86, 86, 89, 89, 94, 94, 102, 102, 105, 105, 107, 107, 110, 110, 124, 124, 126, 126, 129, 129, 130, 130, 146, 146, 152, 152, 155, 155, 155, 155, 160, 160, 163, 163, 165, 165, 169, 169, 180, 180, 182, 182, 193, 193, 197, 197, 199, 199, 213, 213, 235, 235, 253, 253, 263, 263, 265, 265, 265, 265, 267, 267, 270, 270, 275, 275, 276, 276, 278, 278, 280, 280, 285, 285, 293, 293, 297, 297, 302, 302, 304, 304, 305, 305, 309, 309, 316, 316, 317, 317, 319, 319, 323, 323, 326, 326, 328, 328, 332, 332, 336, 336, 338, 338, 342, 342, 343, 343, 344, 344, 347, 347, 359, 359, 365, 365, 366, 366, 370, 370, 372, 372, 380, 380, 382, 382, 396, 396, 397, 397, 403, 403, 412, 412, 816, 816, 817, 817, 818, 818, 823, 823, 823, 823, 824, 824, 824, 824, 828, 828, 829, 829, 830, 830, 833, 833, 834, 834, 837, 837, 839, 839, 967, 967, 970, 970, 976, 976, 979, 979, 981, 981, 985, 985, 998, 998, 1000, 1000, 1003, 1003, 1003, 1003], "q = (1/2, 1/2, 1/2)": [38, 38, 38, 38, 48, 48, 48, 48, 51, 51, 51, 51, 61, 61, 61, 61, 75, 75, 75, 75, 82, 82, 82, 82, 97, 97, 97, 97, 101, 101, 101, 101, 107, 107, 107, 107, 123, 123, 123, 123, 131, 131, 131, 131, 139, 139, 139, 139, 151, 151, 151, 151, 160, 160, 160, 160, 166, 166, 166, 166, 189, 189, 189, 189, 207, 207, 207, 207, 221, 221, 221, 221, 241, 241, 241, 241, 256, 256, 256, 256, 264, 264, 264, 264, 272, 272, 272, 272, 275, 275, 275, 275, 287, 287, 287, 287, 293, 293, 293, 293, 302, 302, 302, 302, 306, 306, 306, 306, 311, 311, 311, 311, 321, 321, 321, 321, 325, 325, 325, 325, 333, 333, 333, 333, 339, 339, 339, 339, 344, 344, 344, 344, 352, 352, 352, 352, 359, 359, 359, 359, 367, 367, 367, 367, 382, 382, 382, 382, 398, 398, 398, 398, 417, 417, 417, 417, 818, 818, 818, 818, 820, 820, 820, 820, 824, 824, 824, 824, 827, 827, 827, 827, 830, 830, 830, 830, 833, 833, 833, 833, 837, 837, 837, 837, 971, 971, 971, 971, 976, 976, 976, 976, 980, 980, 980, 980, 998, 998, 998, 998, 1004, 1004, 1004, 1004], "q = (0, 1/2, 1/2)": [44, 44, 44, 44, 53, 53, 53, 53, 56, 56, 56, 56, 62, 62, 62, 62, 67, 67, 67, 67, 79, 79, 79, 79, 89, 89, 89, 89, 103, 103, 103, 103, 108, 108, 108, 108, 115, 115, 115, 115, 127, 127, 127, 127, 139, 139, 139, 139, 152, 152, 152, 152, 161, 161, 161, 161, 174, 174, 174, 174, 193, 193, 193, 193, 209, 209, 209, 209, 220, 220, 220, 220, 240, 240, 240, 240, 258, 258, 258, 258, 261, 261, 261, 261, 271, 271, 271, 271, 279, 279, 279, 279, 286, 286, 286, 286, 293, 293, 293, 293, 302, 302, 302, 302, 305, 305, 305, 305, 312, 312, 312, 312, 321, 321, 321, 321, 324, 324, 324, 324, 330, 330, 330, 330, 338, 338, 338, 338, 343, 343, 343, 343, 354, 354, 354, 354, 358, 358, 358, 358, 368, 368, 368, 368, 382, 382, 382, 382, 400, 400, 400, 400, 416, 416, 416, 416, 817, 817, 817, 817, 821, 821, 821, 821, 823, 823, 823, 823, 827, 827, 827, 827, 830, 830, 830, 830, 833, 833, 833, 833, 837, 837, 837, 837, 969, 969, 969, 969, 977, 977, 977, 977, 982, 982, 982, 982, 999, 999, 999, 999, 1003, 1003, 1003, 1003]}, "dispersion_cm-1": {"(ζ, 0, 0)": {"ζ = 0": [0, 0, 0, 26, 42, 49, 51, 54, 56, 57, 61, 62, 62, 65, 66, 71, 71, "…", 1004, 1005, 1007, 1007, 1007], "ζ = 1/4*": [15, 15, 23, 34, 42, 42, 49, 54, 55, 57, 60, 62, 64, 65, 69, "…", 1003, 1005, 1007, 1007, 1007], "ζ = 1/2": [28, 28, 29, 29, 43, 43, 49, 49, 54, 54, 58, 58, 69, 69, 74, 74, 78, 78, 82, 82, 85, 85, 85, 85, 86, 86, 92, 92, 97, 97, 97, 97, 106, 106, "…", 983, 983, 998, 998, 1002, 1002, 1006, 1006, 1007, 1007]}, "(0, ζ, 0)": {"ζ = 0": [0, 0, 0, 26, 42, 49, 51, 54, 56, 57, 61, 62, 62, 65, 66, 71, 71, "…", 1000, 1004, 1005, 1007, 1007], "ζ = 1/4*": [20, 26, 36, 40, 43, 43, 44, 51, 52, 53, 53, 58, 62, 63, 70, "…", 1001, 1002, 1004, 1006, 1006], "ζ = 1/2": [29, 29, 36, 36, 42, 42, 48, 48, 57, 57, 60, 60, 60, 60, 72, 72, 75, 75, 81, 81, 85, 85, 86, 86, 89, 89, 94, 94, 102, 102, "…", 985, 985, 998, 998, 1000, 1000, 1003, 1003, 1003, 1003]}, "(0, 0, ζ)": {"ζ = 0": [0, 0, 0, 26, 42, 49, 51, 54, 56, 57, 61, 62, 64, 65, 66, 71, 71, "…", 1000, 1004, 1005, 1007, 1008], "ζ = 1/4*": [19, 27, 33, 42, 42, 48, 51, 51, 58, 58, 59, 61, 62, 62, 65, 67, "…", 999, 1003, 1004, 1007, 1007], "ζ = 1/2": [29, 29, 44, 44, 46, 46, 55, 55, 57, 57, 58, 58, 64, 64, 65, 65, 69, 69, 73, 73, 87, 87, 91, 91, 93, 93, 96, 96, 97, 97, "…", 985, 985, 997, 997, 999, 999, 1001, 1001, 1007, 1007]}}, "density_of_states": {"bin_width_cm-1": 100, "percent_of_modes": [14, 18, 17, 25, 2, 0, 0, 0, 14, 7, 2]}, "mean_frequency_cm-1": 385, "mean_frequency_by_element_cm-1": {"Sc": 271, "Mo": 304, "O": 424}, "debye_temperature_of_the_mean_frequency_K": 738, "widest_gap_cm-1": 389, "branch_groups": [{"branches": 72, "range_cm-1": [0, 224], "kinetic_energy_percent": {"O": 64, "Mo": 28}}, {"branches": 84, "range_cm-1": [235, 425], "kinetic_energy_percent": {"O": 68, "Sc": 22, "Mo": 10}}, {"branches": 28, "range_cm-1": [814, 841], "kinetic_energy_percent": {"O": 79, "Mo": 21}}, {"branches": 20, "range_cm-1": [956, 1008], "kinetic_energy_percent": {"O": 93}}], "zero_point_energy_meV_per_atom": 71.5, "vibrational_free_energy_meV_per_atom": {"50 K": 71, "100 K": 69, "200 K": 57, "298 K": 38, "600 K": -56, "1000 K": -235}, "vibrational_entropy_J_per_K_mol_atoms": {"50 K": 2.5, "100 K": 6.9, "200 K": 15.4, "298 K": 22.2, "600 K": 36.6, "1000 K": 48.6}, "isochoric_heat_capacity_J_per_K_mol_atoms": {"50 K": 4.1, "100 K": 9.1, "200 K": 15.3, "298 K": 18.5, "600 K": 22.6, "1000 K": 24.0}, "isochoric_specific_heat_at_298_K_J_per_g_K": 0.551, "mean_on_site_force_constant_N_per_m": {"Sc": 229, "Mo": 995, "O": 264}, "rms_displacement_along_one_axis_at_298_K_Å": null, "rms_displacement_along_one_axis_at_0_K_Å": null, "rms_displacement_by_axis_at_298_K_Å": null}, "structure": {"cell": {"a": 13.296, "b": 9.591, "c": 9.686}, "sites": [["Sc", "8d", 0.119, 0.2492, 0.0349], ["Mo", "4c", 0, 0.9753, 0.25], ["Mo", "8d", 0.1447, 0.3968, 0.3804], ["O", "8d", 0.0275, 0.3231, 0.4225], ["O", "8d", 0.0592, 0.13, 0.8749], ["O", "8d", 0.0909, 0.0824, 0.1706], ["O", "8d", 0.1402, 0.4216, 0.9074], ["O", "8d", 0.1709, 0.3638, 0.2049], ["O", "8d", 0.2386, 0.3226, 0.4859]], "relaxed_in": "r²SCAN", "starting_structure": "a calculated one from the Materials Project"}, "ground_state": {"method": "r²SCAN", "program": "dft", "energy_above_hull_meV_per_atom": 0, "magnetic_order": "none"}, "notes_on_the_results": {"notes": ["The zone's boundary is listed only where a wave doubles the cell. The softest mode there has 60% of its kinetic energy on O and 30% on Mo. O moves furthest.", "A mode at Γ or on the zone's boundary is too soft, beside the calculation's noise, to be sure of its frequency or that it's real, so the displacements are unsettled and may be far off, and the sums at 50 to 200 K are less sure than the rest."]}, "run_times": {"this_property": ["r²SCAN single point, 235 runs: from 44 s (68 atoms, 16 k-points) to 4.0 min (136 atoms, 8 k-points) on 16 vCPUs, summing to 5.6 h.", "r²SCAN DFPT permittivity and Born charges with their ground state (68 atoms, 8 k-points, further k-points of its own for the field's response): 3.2 min on 16 vCPUs (Intel Xeon).", "phonopy, phonon spectrum and thermal properties from given force constants (68 atoms): 16 s on 4 vCPUs (AMD EPYC).", "phonopy, phonon density of states from given force constants (68 atoms): 4 s on 4 vCPUs (AMD EPYC).", "phonopy, phonon dispersion from given force constants (68 atoms): 3 s on 4 vCPUs (AMD EPYC).", "Together these used 91 vCPU-hours."]}}